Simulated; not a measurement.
{"formula": "BiSiTe3", "space_group": "R-3", "property": "point defect", "of": {"defect": "Br on Te's site"}, "method": {"name": "DD-RSH-CAM supercell at one k-point, with the atoms held where r²SCAN+rVV10 left them after a search in PBEsol, and corrected for its size", "program": "VASP 6.6.1, with our DFT code for the band gap and the permittivities, and pydefect 0.10.1 for the correction", "known_error": "Seventeen donors' levels were 0.19 eV from measured ones on average, but the six deeper than 0.1 eV were 0.4 off and the worst 1.7."}, "notes": ["Charges from +1 to −1 were calculated, in a supercell of 50 atoms whose images lie 11.1 Å apart. There, at one mean-value k-point, away from Γ, VASP relaxed ten defect structures with PBEsol, and then, with r²SCAN+rVV10, the best at each charge that the defect held. A relaxation stops, often at its first step in the second functional, once it is predicted to gain under 4 meV more in the first or 8 meV in the second, and that gain is counted. One that runs out of steps may have up to 50 meV left. The size correction (after Kumagai and Oba) uses a static permittivity of 10 to 33 by axis.", "VASP then ran DD-RSH-CAM on four of the defect's structures and on the perfect cell, with the atoms held. Those are the states that were stable in r²SCAN or might become so, and the hybrid hasn't tested any other charge. The valence-band top is the perfect cell's highest level, moved by r²SCAN's step from its k-point to the true top, and the gap of 1.2 eV is DD-RSH-CAM's by our DFT code. These values leave out spin–orbit coupling, which narrows the ground state's gap by 0.73 eV. DD-RSH-CAM's share of exact exchange falls from 100% at short range to 8% at long range, which is the inverse of the crystal's electronic permittivity, and is half way between at 0.4 Å.", "Only the nearest neighbours are listed, so longer bonds may be left out.", "The remaining notes are on the crystal's structure and ground state.", "The ground state's two gaps alone don't show whether spin–orbit coupling has inverted the bands.", "Without spin–orbit coupling, the gap in r²SCAN+rVV10 of a compound of Pb, Bi or Po can be far wider than the real one, as it is in PbTe and Bi₂Te₃.", "With spin–orbit coupling a gap in r²SCAN+rVV10 is usually too narrow, unless the bands are inverted, so it needn't be nearer the real one than the gap without."], "values": {"host_band_gap_eV": 1.23, "stable_charges": [1, -1], "further_charges_may_be_stable": true, "transition_levels": [{"charges": "+1/-1", "above_valence_band_eV": 1.07, "below_conduction_band_eV": 0.16}]}, "structure": {"cell": {"a": 7.302, "c": 21.84}, "sites": [["Bi", "6c", 0, 0, 0.1671], ["Si", "6c", 0, 0, 0.4471], ["Te", "18f", 0.002, 0.3272, 0.591]], "relaxed_in": "r²SCAN+rVV10", "starting_structure": "a calculated one from the Open Quantum Materials Database"}, "ground_state": {"method": "r²SCAN+rVV10", "program": "our DFT code", "energy_above_hull_meV_per_atom": 0, "magnetic_order": "none"}, "notes_on_the_results": {"notes": ["As the Fermi level rises through the gap, the defect's charge goes from +1 to −1. (+1/−1) lies 1.07 eV above the valence-band top and 0.16 eV below the conduction-band bottom. It takes more than one electron at once, but there the charge 0 lies 0.01 eV higher, so near that a negative U isn't shown.", "Counting from the valence-band top, the study from r²SCAN+rVV10's energies, in HSE06's gap of 1.2 eV, has (+1/0) at 0.97 eV; (0/−1) at 1.08 eV. That puts (+1/0) 0.26 eV and (0/−1) 0.16 eV below HSE06's conduction-band bottom. That study's energy at a charge of 0 isn't plain r²SCAN's, whose self-interaction tends to spread a carrier. The trapped electron's energy is taken from its orbital, as calculated in the same structure without that carrier. Not all of that study's levels are settled.", "At a charge of +1, it has 1 Si at 2.33 Å, where Te had 1 Si at 2.52 Å, and lies 0.3 Å off the site. At a charge of −1, it has 2 Bi at 2.91 to 3.00 Å and 1 Si at 3.02 Å, where Te had 1 Si at 2.52 Å and 1 Bi at 3.17 Å, and lies 0.7 Å off the site, and 2 Si atoms have moved 0.7 to 0.8 Å off their sites."]}, "run_times": {"this_property": ["Our DFT code, r²SCAN DFPT permittivity and Born charges with their ground state (10 atoms, 81 k-points, further k-points of its own for the field's response): 1.7 min on 16 vCPUs (AMD EPYC).", "Our DFT code, RPA@r²SCAN dielectric matrix at one q-point with its ground state (10 atoms, 4 k-points, 1,402 empty bands, 150 eV screening cutoff): 40 s on 16 vCPUs (AMD EPYC).", "Our DFT code, DD-RSH-CAM single point (10 atoms, 4×4×4 k-mesh): 1.7 min on 16 vCPUs (AMD EPYC).", "Our DFT code, DD-RSH-CAM's screened stand-in single point with band energies (10 atoms, 4×4×4 k-mesh, bands at 2 k-points): 2.4 min on 16 vCPUs (AMD EPYC).", "Our DFT code, r²SCAN single point, 2 runs (10 atoms): 7 s (32 k-points) and 12 s (5×5×5 k-mesh) on 4 vCPUs (AMD EPYC).", "Our DFT code, r²SCAN single point with band energies, 3 runs (10 atoms): from 7 s (32 k-points, bands at 4 k-points) to 21 s (32 k-points, bands at 51 k-points) on 4 vCPUs (AMD EPYC), summing to 38 s.", "Our DFT code, HSE06 single point with band energies (10 atoms, 4×4×4 k-mesh, bands at 2 k-points): 1.7 min on 16 vCPUs (AMD EPYC).", "Our DFT code, r²SCAN DFPT Γ-point phonons, permittivity and Born charges with their ground state (10 atoms, 81 k-points, further k-points of its own for the field's response): 97 s on 16 vCPUs (AMD EPYC).", "pydefect, finite-size charge corrections, 27 runs: 2 to 4 s each on 4 vCPUs (AMD EPYC), summing to 70 s.", "Its runs, timed or not, include those on the perfect crystal, and the semilocal search for the defect's structures."]}}